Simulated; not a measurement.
{"formula": "SrMg2S3", "space_group": "P-3m1", "property": "point defect", "of": {"defect": "interstitial S"}, "method": {"name": "r²SCAN supercell at one k-point, searched from several starting structures in PBEsol, corrected for its size, and set against HSE06's band edges", "program": "VASP 6.6.1, with our DFT code for the band edges and the permittivity, and pydefect 0.10.1 for the correction"}, "notes": ["Charges from +2 to −2 were calculated, in a supercell of 54 atoms whose images lie 11.6 Å apart. There, at one mean-value k-point, away from Γ, VASP relaxed 16 defect structures with PBEsol, and then, with r²SCAN, the best at each charge that the defect held. A relaxation stops, often at its first step in the second functional, once it is predicted to gain under 4 meV more in the first or 8 meV in the second, and that gain is counted. One that runs out of steps may have up to 50 meV left. The size correction (after Kumagai and Oba) uses a static permittivity of 13.7 to 15.2 by axis.", "The remaining notes are on the crystal's structure and ground state.", "The gap in r²SCAN is typically 20 to 30% too narrow, by our tests."], "caution": "Some of these results are doubtful; see the notes after them.", "values": {"host_band_gap_eV": 3.54, "stable_charges": [2, 1, 0], "transition_levels": [{"charges": "+2/+1", "above_valence_band_eV": 0.06, "below_conduction_band_eV": 3.47}, {"charges": "+1/0", "above_valence_band_eV": 0.55, "below_conduction_band_eV": 2.99}], "formation_energy_with_fermi_level_at_valence_band_top_eV": {"+2": 0.34, "+1": 0.4, "0": 0.95, "-2": 8.64}, "formation_energy_with_fermi_level_in_mid_gap_eV": 0.95, "growth_for_these_energies": {"favours_the_defect": "most", "chemical_potentials_from_elements_at_0_K_eV": {"S": 0.0}, "in_equilibrium_with": ["the phases into which the crystal would decompose, in its place", "elemental S"]}, "opposite_growth": {"chemical_potentials_from_elements_at_0_K_eV": {"S": -3.35}, "in_equilibrium_with": ["the phases into which the crystal would decompose, in its place", "elemental Mg", "solid MgS from the Materials Project"], "adds_to_formation_energy_eV": 3.35}, "unpaired_electrons": {"+2": 0, "+1": 1, "0": 0}, "capture_of_a_carrier": {"charge_before": 1, "captures": "electron", "zero_phonon_line_eV": 2.99, "relaxation_energy_eV": 0.56, "mean_phonon_energy_meV": 38, "huang_rhys_factor": 14.8, "classical_barrier_to_nonradiative_capture_eV": 2.64, "emission_peak_if_radiative_eV": 2.43, "emission_width_at_300_K_eV": 0.43}}, "structure": {"cell": {"a": 3.875, "c": 9.542}, "sites": [["Sr", "1a", 0, 0, 0], ["Mg", "2d", "1/3", "2/3", 0.3461], ["S", "1b", 0, 0, 0.5], ["S", "2d", "1/3", "2/3", 0.8029]], "relaxed_in": "r²SCAN", "starting_structure": "a calculated one from the Open Quantum Materials Database"}, "ground_state": {"method": "r²SCAN", "program": "our DFT code", "energy_above_hull_meV_per_atom": 76, "magnetic_order": "none"}, "notes_on_the_results": {"notes": ["Aligned by the mean electrostatic potential, HSE06's valence-band top lies 0.43 eV below r²SCAN's, and its conduction-band bottom 0.12 eV above r²SCAN's, whose gap is 2.99 eV with the supercell's settings. Unless it is said below, a deep level stays put while those edges move, so its depth changes by that edge's shift.", "No negative state was found to be stable in the gap (though the crossing (0/−2) lies only 0.31 eV inside the conduction band).", "At a charge of 0, it has 1 S at 2.01 Å and 3 Mg at 2.44 Å, and one S atom has moved 1.0 Å away from it. At a charge of +1, with one unpaired electron and 82% of the atoms' spin on four S, it has 1 S at 1.99 Å, and one S atom has moved 1.0 Å away from it. At a charge of +2, it has 3 S at 2.11 to 2.55 Å and 1 Mg at 2.37 Å, and one Mg atom has moved 0.9 Å away from it.", "At a charge of −2 it or the atoms near it can rearrange, but the best such structure that was found misses being stable by 0.62 eV where it comes nearest: it has 3 Mg at 2.38 Å, 1 S at 2.87 Å and 1 Sr at 2.97 Å, and one S atom has moved 1.4 Å away from it.", "These energies put the crystal 76 meV per atom above its competing phases of other formulas, so it is taken as level with them, which narrows the chemical potentials' range or fixes them.", "At a charge of +1 the defect can capture an electron from the conduction-band bottom, which frees 2.99 eV. The atoms then move, by 2.1 amu^½ Å in mass-weighted distance, and give 0.56 eV to phonons, so the emission peaks at 2.43 eV. Of that relaxation, 0.26 eV is the correction for the cell's size, mostly for the ions' polarisation beyond it. The motion and its forces are only those within the cell. By the forces that set off that motion, the phonons' mean energy is 38 meV, and so the Huang–Rhys factor is 15. That makes the band 0.34 eV wide at half its height in the cold, and 0.43 eV at 300 K. The two states' parabolas cross 2.6 eV up, which is the classical barrier to capture without light. Any error in HSE06's gap passes into these energies. Stiff modes rule the phonons' mean energy, so the Huang–Rhys factor is a lower bound. In our tests in GaN, this method's emission peaks were 0.15 to 0.9 eV too low.", "That near the valence-band top, and at so high a charge, (+2/+1) may not lie in the gap at all, given the error of the correction for the cell's size.", "With the Fermi level at the valence-band top, the formation energy is 5.52 eV at a charge of −1. By these runs that charge is never stable, and in a larger cell the defect may not keep it.", "No growth is in equilibrium with so unstable a crystal. Its own atoms' chemical potentials are on average 0.08 eV higher than those that are used, and one element's may be many times that, which would shift the formation energies, but not the levels.", "The level (+2/+1) lies inside r²SCAN's own valence band, and would leave the gap if it moved with that edge to HSE06's. Each charge's spin was chosen at a k-point that splits degenerate levels, and in PBEsol unless another came close there, so a higher one may be the true one. Only its likeliest places were calculated, so a lower one may have been missed. Only the nearest neighbours are listed, so longer bonds may be left out. HSE06 often makes so wide a gap too narrow, by a few tenths of an eV or, in the widest, by over 2 eV, so levels may lie further from one edge or both than is given, and one just inside the true gap may be missed. The edges' error also passes into the formation energies of charged states, and of those with a shallow or localised carrier."], "on_the_method": {"known_error": "This sort of defect wasn't checked systematically, but donors' levels deeper than 0.1 eV were 0.4 eV from measured ones on average, and anion vacancies' 0.6 eV; formation energies were 0.5 eV off for Schottky and Frenkel pairs, nearly all in halides, and a like calculation of neutral oxygen vacancies was 0.8 eV off."}}, "run_times": {"this_property": ["Our DFT code, r²SCAN single point (6 atoms, 72 k-points): 7 s on 4 vCPUs (Intel Xeon).", "Our DFT code, HSE06 single point with band energies (6 atoms, 50 k-points, bands at 2 k-points): 9 s on 16 vCPUs (AMD EPYC).", "Our DFT code, r²SCAN single point with band energies (6 atoms, 144 k-points, bands at 4 k-points): 8 s on 4 vCPUs (Intel Xeon).", "Our DFT code, r²SCAN DFPT Γ-point phonons, permittivity and Born charges with their ground state (6 atoms, 72 k-points, further k-points of its own for the field's response): 21 s on 4 vCPUs (Intel Xeon).", "pydefect, finite-size charge corrections, 16 runs: 1 to 4 s each on 4 vCPUs (AMD EPYC), summing to 42 s.", "Its runs, timed or not, include those on the perfect crystal, and any on an element, but not those behind its hull of competing phases."]}}